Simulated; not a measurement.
{"formula": "Pd3Te4", "space_group": "C2/m", "property": "electric field gradients and quadrupole couplings", "method": {"name": "r²SCAN", "program": "our DFT code", "known_error": "In our tests on 74 crystals, 83 quadrupole couplings of various elements lay typically 10% from the measured ones, and within 25% four times in five, though small ones can be far off."}, "notes": ["The gradients are for atoms at rest. Vzz is the tensor's principal value of largest size. A coupling is the size of eQVzz/h, for the isotope's tabulated quadrupole moment Q (Stone, IAEA, INDC(NDS)-0833, 2021). A site's number counts its element's sites in the structure's order.", "Spin–orbit coupling is left out, which can move the gradients at and beside Te. In our tests it moved some heavy elements' by next to nothing, and Bi's in Bi₂Se₃ by over half."], "caution": "Some of these results are doubtful; see the notes after them.", "structure": {"cell": {"a": 13.255, "b": 4.177, "c": 7.005, "beta": 121.46}, "sites": [["Pd", "2a", 0, 0, 0], ["Pd", "4i", 0.259, 0, 0.2745], ["Te", "4i", 0.1178, 0, 0.4598], ["Te", "4i", 0.3651, 0, 0.0241]], "relaxed_in": "r²SCAN", "starting_structure": "a calculated one from the Alexandria database"}, "values": {"sites": {"Pd1": {"Vzz_1e21_V_per_m2": -3.25, "asymmetry": 0.59, "Vzz_axis": "at 78° to its shortest bond (to Te)", "isotope": "105Pd", "quadrupole_coupling_size_MHz": 51.9, "highest_NQR_line_MHz": 14.7}, "Pd2": {"Vzz_1e21_V_per_m2": 1.31, "asymmetry": 0.66, "Vzz_axis": "along c", "isotope": "105Pd", "quadrupole_coupling_size_MHz": 20.9, "highest_NQR_line_MHz": 5.85}, "Te1": {"Vzz_1e21_V_per_m2": -16.3, "asymmetry": 0.75}, "Te2": {"Vzz_1e21_V_per_m2": -13.3, "asymmetry": 0.05}}}, "ground_state": {"method": "r²SCAN", "program": "our DFT code", "energy_above_hull_meV_per_atom": 12, "magnetic_order": "none"}, "notes_on_the_results": {"notes": ["By Löwdin's projections, Pd1's d orbitals hold 9.31 electrons, and dxy + dx²−y² − (dxz + dyz)/2 − dz² is −0.07, with z along the axis of Vzz; Pd2's d orbitals hold 9.24 electrons, and dxy + dx²−y² − (dxz + dyz)/2 − dz² is +0.02, with z along the axis of Vzz. These counts move charge from anions to cations, so they compare only between sites with like neighbours, and to about 0.03 electron. A positive imbalance makes Vzz more positive, but uneven p orbitals, which aren't counted, often outweigh it.", "The gradient at Pd1 and Pd2 is what is left of large parts that cancel. In our repeats of gradients over 0.3 × 10²¹ V/m² that passed our other checks, our DFT code's and VASP's sizes differed by over a quarter at 3 of 36 sites of Pd and 12 of 55 of Pt.", "At Te1 and Te2, a coarser mesh of k-points may change the gradient by up to a quarter, or by 0.04 × 10²¹ V/m² where it is small.", "The remaining notes are on the crystal's structure and ground state.", "Learned potentials relaxed some other structures of this formula and put them higher, and DFT didn't calculate them, so one may still be lower."]}, "run_times": {"this_property": ["Our DFT code, r²SCAN single point with electric field gradients, 2 runs (7 atoms): 12 s (1,215 k-points) and 19 s (2,400 k-points) on 16 vCPUs (AMD EPYC).", "Our DFT code, r²SCAN single point (7 atoms, 540 k-points): 10 s on 16 vCPUs (AMD EPYC).", "Together these used 11 vCPU-minutes."]}}